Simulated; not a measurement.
{"formula": "LaIrZnGe2", "space_group": "I-4m2", "property": "orbital make-up of the electronic states", "method": {"name": "r²SCAN, with Löwdin's projections of the states", "program": "our DFT code", "known_error": "In our tests on 61 crystals, our DFT code and VASP agreed within 0.05 eV on a centre and 1 point on a share nine times in ten, but another choice of orbitals often changes a share by 10 to 60% of itself, and typically moves a centre by 0.1 eV, or by 0.3 for an early metal's d and 0.7 for a metal's p."}, "notes": ["Our DFT code projects the states on free atoms' orbitals, made orthogonal by Löwdin's method, and our own script averages over energy, so counts and shares are approximate.", "A shell's centre is the mean energy of the middle 80% of its filled states, over all its element's atoms, and its marks are the means around their 10% and 90% points. Its count includes its share of the bonds, so a formally empty shell has one too.", "In our tests against measurement (in arXiv:1505.05245 and arXiv:2007.11150), r²SCAN put the d states of Zn and Cd 1.6 to 3.2 eV too high.", "Energies are from the Fermi level, and states are counted down to −12 eV, or −17 for La 5d, Zn 3d, Ge 4s and Ge 4p. A shell may have gaps between its marks, so its centre is a mean and needn't be a level. Weight in a distant band can pull a mark far out, and the centre too.", "Densities of states are of both spins, and are converged to about 5%, except beside narrow peaks and in dips. Those at the Fermi level are averaged over about 0.1 eV, so beside a steep edge they take in its tail.", "The rest of the states lies in shells that aren't named, such as most elements' outer s, or in no orbital, as between the atoms. Most metals' empty p shells aren't projected on, so their neighbours' counts and shares take in part of that weight.", "The d shell of La is wide enough to take in part of the neighbours' states, so its weight in the filled states and at the Fermi level can be too high.", "The f shell of La is empty in the free atom, so its count is mixed in from other states, and its weight in the filled states and at the Fermi level depends much on the projection.", "These states are calculated without spin–orbit coupling, which would split Ir 5d."], "values": {"filled_shells": {"La 5d": {"electrons_per_atom": 2.3, "centre_eV": -2.59, "lower_mark_eV": -8.5, "upper_mark_eV": -0.3}, "La 4f": {"electrons_per_atom": 0.2, "centre_eV": -1.85, "lower_mark_eV": -5.7, "upper_mark_eV": -0.2}, "Ir 5d": {"electrons_per_atom": 8.2, "centre_eV": -2.58, "lower_mark_eV": -4.7, "upper_mark_eV": -0.7}, "Zn 3d": {"electrons_per_atom": 9.9, "centre_eV": -7.67, "lower_mark_eV": -8.0, "upper_mark_eV": -7.3}, "Ge 4s": {"electrons_per_atom": 1.4, "centre_eV": -9.21, "lower_mark_eV": -10.7, "upper_mark_eV": -3.9}, "Ge 4p": {"electrons_per_atom": 3.1, "centre_eV": -3.47, "lower_mark_eV": -7.1, "upper_mark_eV": -0.7}}, "states_at_the_fermi_level_per_eV_per_atom": 0.47, "mean_states_per_eV_per_atom_in_ranges_from_the_fermi_level": {"−1.5 to 0 eV": 0.67, "−0.3 to 0 eV": 0.7, "0 to 0.3 eV": 0.36, "0 to 1.5 eV": 0.29}, "shares_at_the_fermi_level_percent": {"Ir 5d": 37, "La 5d": 26, "Ge 4p": 23, "La 4f": 3, "Ge 4s": 3, "Zn 3d": 1, "the rest": 7}, "states_at_the_fermi_level_per_eV_per_atom_of_its_element": {"La 5d": 0.62, "La 4f": 0.073, "Ir 5d": 0.88, "Zn 3d": 0.021, "Ge 4s": 0.031, "Ge 4p": 0.28}}, "structure": {"cell": {"a": 4.197, "c": 10.77}, "sites": [["La", "2a", 0, 0, 0], ["Ir", "2c", 0, 0.5, 0.25], ["Zn", "2d", 0, 0.5, 0.75], ["Ge", "4e", 0, 0, 0.3785]], "relaxed_in": "r²SCAN", "starting_structure": "a calculated one from the Alexandria database"}, "ground_state": {"method": "r²SCAN", "program": "our DFT code", "energy_above_hull_meV_per_atom": 102, "magnetic_order": "none"}, "notes_on_the_results": {"notes": ["Within 1.5 eV of the Fermi level the density of states, per eV and atom and averaged over about 0.1 eV, is highest (0.86) at −1.05 eV. It stays above half of that from −1.73 to +0.03 eV, which reaches beyond those 1.5 eV. Within 1.5 eV of the Fermi level it is lowest (0.19) at +0.80 eV.", "The remaining notes are on the crystal's structure and ground state.", "The crystal lies 102 meV per atom above another structure of this formula, one from our own calculations in space group P4/nmm."]}, "run_times": {"this_property": ["Our DFT code, r²SCAN single point with density of states (5 atoms, 9×9×9 k-mesh, 17×17×17 k-mesh for the density of states): 70 s on 4 vCPUs (Intel Xeon)."]}}